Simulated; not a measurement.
{"formula": "ScHf2Fe4Ge4", "space_group": "Immm", "property": "plasma frequency and Fermi velocity", "method": {"name": "r²SCAN", "program": "The DFT code and BoltzTraP2 26.3.1", "known_error": "In our tests on 28 metals, its plasma frequencies missed the measured ones by 13% in the median and were mostly too high, most of all in the magnets Fe and FeSn, at 1.7 and 2.6 times the measured."}, "notes": ["BoltzTraP2 interpolated the bands from 476 irreducible k-points. The sums over the Fermi surface are at 300 K, without spin–orbit coupling, averaged over magnetic domains. The plasma frequency is Drude's, unscreened. All electrons are taken to have one mean free path λ, which isn't calculated. Correlations that make electrons heavier are left out.", "These are the figures of the magnetic order that is given, and can change much with that order.", "The remaining notes are on the crystal's structure and ground state.", "r²SCAN puts the magnetic metals Cr, Fe and Co too low in energy beside many of their compounds, so one that has been made can seem unstable, most of all where that element is among its competing phases.", "r²SCAN can give a metal moments that are too large, or that the real one lacks, and can choose the wrong order."], "caution": "The crystal's structure or ground state is in some doubt; see the notes after the results.", "values": {"plasma_frequency_eV": 1.86, "rms_fermi_velocity_1e5_m_per_s": 2.2, "resistivity_times_mean_free_path_1e-16_ohm_m2": 33.7, "lowest_plasma_frequency_eV": 1.82, "highest_plasma_frequency_eV": 1.92, "resistivity_times_mean_free_path_along_best_axis_1e-16_ohm_m2": 33.1, "resistivity_times_mean_free_path_along_worst_axis_1e-16_ohm_m2": 34.6}, "structure": {"cell": {"a": 3.961, "b": 6.626, "c": 12.981}, "sites": [["Sc", "2a", 0, 0, 0], ["Hf", "4j", 0.5, 0, 0.3728], ["Fe", "8l", 0, 0.3156, 0.3252], ["Ge", "4h", 0, 0.1956, 0.5], ["Ge", "4i", 0, 0, 0.221]], "relaxed_in": "r²SCAN", "starting_structure": "a calculated one from the Open Quantum Materials Database"}, "ground_state": {"method": "r²SCAN", "program": "dft", "energy_above_hull_meV_per_atom": 33, "magnetic_order": "antiferromagnetic"}, "notes_on_the_results": {"notes": ["The plasma frequency is 1.92 eV along a, 1.83 along c and 1.82 along b, with a root mean square of 1.86. On their own k-mesh, these sums have 0.42 states per eV and atom at the Fermi level.", "The resistivity times λ is 33.1 × 10⁻¹⁶ Ω m² along a, 33.5 along b and 34.6 along c, with a harmonic mean of 33.7.", "The remaining notes are on the crystal's structure and ground state.", "In its magnetic order, a distortion shifts atoms by up to 0.02 Å, which is averaged out in the structure that is given."]}, "run_times": {"this_property": ["r²SCAN single point with band energies, 6 runs (22 atoms, 256 k-points, spin-polarised): from 93 s (bands at 68 k-points) to 3.4 min (bands at 320 k-points) on 16 vCPUs (AMD EPYC), summing to 15 min.", "BoltzTraP2, band interpolation and Boltzmann transport, 3 runs (22 atoms, 16 bands): from 4 s (68 irreducible k-points) to 5 s (476 irreducible k-points) on 4 vCPUs (AMD EPYC), summing to 14 s.", "Together these used 4.1 vCPU-hours."]}}